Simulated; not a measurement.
{"material": "amorphous In₆₆Si₂₂Ge₁₂ oxide", "nominal_atomic_percent": {"Ge": 4.49, "In": 24.72, "O": 62.55, "Si": 8.24}, "how_its_cells_were_made": "The learned potential PET-MAD-S 1.6 cooled 6 melts of about 97 atoms (starting temperature 3700 to 4000 K) at 82 to 88 K/ps, with its pressure corrected to DFT's, to 45% of their starting temperature, and then to 300 K in a few ps. VASP, in r²SCAN+rVV10 without spin, then relaxed each glass's atoms and volume at 0 K. Springs kept the hot anions from pairing. So fast a quench leaves more disorder than a real glass has, and the composition may really crystallise or unmix.", "cell": "Number 4 of 6. One cell's values scatter about the glass's.", "atoms_in_the_cell": {"Ge": 5, "In": 24, "O": 62, "Si": 8}, "structure": {"method": "A learned potential's quench, last relaxed in r²SCAN+rVV10 by our DFT code.", "cubic_cell_side_angstrom": 10.954, "positions_angstrom": {"Ge": [[7.13, 7.07, 6.8], [10.07, 6.46, 0.36], [6.36, 5.13, 1.19], [8.77, 3.43, 6.17], [7.22, 1.74, 8.5]], "In": [[3.66, 3.39, 10.46], [2.81, 3.15, 5.03], [5.44, 4.54, 7.56], [8.38, 8.95, 3.76], [0.9, 3.49, 1.42], [0.75, 0.98, 10.3], [4.87, 8.24, 9.09], [9.97, 6.25, 5.66], [1.68, 8.82, 0.19], [6.61, 10.05, 6.27], [8.87, 4.24, 2.59], [8.28, 4.93, 9.34], [4.19, 0.97, 8.47], [3.06, 9.61, 4.65], [6.21, 4.09, 4.31], [6.34, 1.8, 0.82], [0.63, 7.14, 3.06], [1.79, 9.54, 7.81], [0.36, 4.16, 8.75], [3.36, 0.52, 1.35], [8.98, 1.22, 3.26], [5.09, 7.06, 4.43], [5.06, 8.4, 1.47], [5.69, 0.92, 4.02]], "O": [[9.41, 1.87, 5.41], [2.77, 7.55, 9.82], [6.9, 3.33, 9.07], [4.59, 8.72, 3.39], [2.52, 6.64, 2.54], [7.01, 3.38, 6.2], [1.0, 6.22, 5.11], [10.32, 10.58, 3.38], [4.33, 6.22, 8.43], [5.38, 6.45, 0.71], [0.89, 10.66, 1.16], [7.23, 0.71, 9.95], [10.22, 5.76, 9.73], [9.7, 7.39, 3.87], [6.06, 5.82, 5.84], [2.04, 1.3, 8.57], [0.09, 3.09, 10.45], [7.09, 5.39, 2.83], [8.66, 10.39, 6.63], [0.09, 0.63, 7.07], [2.21, 0.43, 3.27], [10.27, 2.72, 2.54], [9.77, 0.8, 9.84], [3.39, 7.48, 5.55], [2.83, 4.59, 1.02], [4.57, 1.39, 10.53], [8.74, 9.6, 10.88], [8.41, 7.05, 0.14], [1.49, 9.02, 3.13], [6.09, 0.87, 7.5], [7.54, 10.83, 4.17], [10.48, 5.38, 1.72], [6.25, 8.72, 10.6], [8.25, 0.91, 1.23], [4.52, 5.25, 3.32], [5.28, 0.53, 2.08], [2.48, 1.4, 6.01], [5.41, 3.66, 0.89], [1.81, 6.63, 7.55], [3.83, 9.87, 8.33], [6.95, 8.11, 5.13], [4.21, 3.12, 8.4], [2.21, 2.03, 0.56], [2.08, 4.04, 3.31], [3.22, 4.9, 6.05], [9.11, 4.54, 4.79], [6.91, 5.94, 8.25], [2.24, 4.84, 9.42], [4.75, 2.67, 4.54], [9.48, 4.47, 7.46], [8.86, 7.27, 6.94], [0.88, 3.2, 7.0], [7.32, 2.62, 3.14], [7.91, 4.52, 0.48], [3.55, 9.53, 0.63], [0.94, 9.88, 9.56], [8.78, 1.9, 7.7], [7.29, 8.62, 1.97], [1.47, 9.41, 5.9], [6.28, 8.43, 7.58], [0.11, 7.75, 0.95], [4.8, 10.59, 5.39]], "Si": [[2.76, 6.25, 8.86], [0.89, 10.49, 2.79], [8.63, 0.25, 10.74], [7.69, 8.49, 0.4], [1.36, 1.67, 7.12], [9.48, 0.77, 6.68], [2.38, 6.3, 6.01], [3.08, 5.14, 2.54]]}}, "density": {"method": "The volume that VASP's r²SCAN+rVV10 gave after the learned potential's quench.", "known_error": "It was 4% from the measured density (root mean square) in 45 oxide glasses and dense films.", "g_per_cm3": 5.48}, "thermal_conductivity": {"method": "Calculated by the harmonic theory of Allen and Feldman, in r²SCAN+rVV10 without spin, by our plane-wave PAW DFT code. That relaxed the cell's atoms again at its volume, to 0.003 eV/Å, and found its force constants by perturbation theory, at 500 eV and Γ. They were interpolated to 4×4×4 wavevectors, with the long-ranged forces of the Born charges. A mode's diffusivity sums its couplings to the others by the heat flux, and we gave that sum's delta function a Gaussian's standard deviation of 1.1 meV, which is four spacings of the lower half of the modes. The modes have Bose–Einstein statistics, and the structure is frozen at every temperature. Anharmonicity, the long free paths of sound waves, any electrons' heat and a film's interfaces are left out.", "known_error": "It usually reads low, and it failed its check on films. For about 55 bulk oxide glasses at room temperature, it gave a median 0.8 of the measured value, and 0.65 to 1.1 for eight in ten. About a quarter of those were measured as diffusivities, which we multiplied by our own heat capacities. For 19 oxide and nitride films the median was 0.8 too, but that range was 0.5 to 1.6, and it predicted the changes between one laboratory's films no better than assuming none. In–Zn and In–Ga–Zn oxides read 0.45 to 0.75, and no oxide of Hf or Zr could be checked. Other temperatures are nearly unchecked, and the cold values can be much lower still, as Si₃N₄'s was at 100 K.", "at_300_k_w_per_m_k": 0.607, "along_x_y_and_z_at_300_k_w_per_m_k": [0.601, 0.647, 0.571], "by_temperature_w_per_m_k": {"100 K": 0.373, "150 K": 0.471, "200 K": 0.534, "250 K": 0.577, "300 K": 0.607, "400 K": 0.643, "500 K": 0.664, "600 K": 0.676}}, "dielectric_response": {"method": "Perturbation theory in r²SCAN+rVV10 by our DFT code, on a shifted 2×2×2 mesh, with the ions' part from the harmonic modes at Γ. One soft mode can dominate that part in a cell.", "known_error": "These weren't themselves checked against measurements. In 356 oxide cells both constants were a median 2% above those of a method in VASP, whose static constant erred by about 25% against measured oxides. That one was 1.6 to 1.8 times too high for five of nine films with much La or Zr, and only 0.4 to 0.6 of the four highest measured constants, those of Nb₂O₅, SrTa₂O₆, LaLuO₃ and a bismuth borate.", "electronic_dielectric_constant": 3.63, "static_dielectric_constant": 13.2, "mean_born_charges_e": {"Ge": 3.38, "In": 3.22, "O": -1.94, "Si": 3.24}}, "run_times": ["r²SCAN+rVV10 relaxation, perturbation theory with a field and Allen–Feldman sums in our DFT code (99 atoms): 622 s on 16 vCPUs (AMD EPYC)."]}